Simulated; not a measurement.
{"formula": "VCrNi14", "space_group": "P4/mmm", "property": "orbital make-up of the electronic states", "method": {"name": "r²SCAN, with Löwdin's projections of the states", "program": "our DFT code", "known_error": "In our tests on 61 crystals, our DFT code and VASP agreed within 0.05 eV on a centre and 1 point on a share nine times in ten, but another choice of orbitals often changes a share by 10 to 60% of itself, and typically moves a centre by 0.1 eV, or by 0.3 for an early metal's d and 0.7 for a metal's p."}, "notes": ["Our DFT code projects the states on free atoms' orbitals, made orthogonal by Löwdin's method, and our own script averages over energy, so counts and shares are approximate.", "A shell's centre is the mean energy of the middle 80% of its filled states, over all its element's atoms, and its marks are the means around their 10% and 90% points. Its count includes its share of the bonds, so a formally empty shell has one too.", "Energies are from the Fermi level, and states are counted down to −12 eV, or −17 for V 3d and Cr 3d. A shell may have gaps between its marks, so its centre is a mean and needn't be a level. Weight in a distant band can pull a mark far out, and the centre too.", "Densities of states are of both spins, and are converged to about 5%, except beside narrow peaks and in dips. Those at the Fermi level are averaged over about 0.1 eV, so beside a steep edge they take in its tail.", "The rest of the states lies in shells that aren't named, such as most elements' outer s, or in no orbital, as between the atoms. Most metals' empty p shells aren't projected on, so their neighbours' counts and shares take in part of that weight.", "The remaining notes are on the crystal's structure and ground state.", "r²SCAN puts the magnetic metals Cr, Fe and Co too low in energy beside many of their compounds, so one that has been made can seem unstable, most of all where that element is among its competing phases.", "r²SCAN can give a metal moments that are too large, or that the real one lacks, and can choose the wrong order."], "caution": "The crystal's structure or ground state is in some doubt; see the notes after the results.", "structure": {"cell": {"a": 4.953, "c": 6.998}, "sites": [["V", "1a", 0, 0, 0], ["Cr", "1c", 0.5, 0.5, 0], ["Ni", "1b", 0, 0, 0.5], ["Ni", "1d", 0.5, 0.5, 0.5], ["Ni", "2e", 0, 0.5, 0.5], ["Ni", "2f", 0, 0.5, 0], ["Ni", "8r", 0.2493, 0.2493, 0.2518]], "relaxed_in": "r²SCAN", "starting_structure": "a calculated one from the Alexandria database"}, "values": {"filled_shells": {"V 3d": {"electrons_per_atom": 3.9, "centre_eV": -2.83, "lower_mark_eV": -4.8, "upper_mark_eV": -0.7}, "Cr 3d": {"electrons_per_atom": 5.1, "centre_eV": -2.3, "lower_mark_eV": -4.7, "upper_mark_eV": -0.3}, "Ni 3d": {"electrons_per_atom": 8.8, "centre_eV": -2.26, "lower_mark_eV": -4.2, "upper_mark_eV": -0.7}}, "states_at_the_fermi_level_per_eV_per_atom": 1.27, "mean_states_per_eV_per_atom_in_ranges_from_the_fermi_level": {"−1.5 to 0 eV": 1.76, "−0.3 to 0 eV": 1.23, "0 to 0.3 eV": 1.1, "0 to 1.5 eV": 0.8}, "shares_at_the_fermi_level_percent": {"Ni 3d": 83, "Cr 3d": 7, "V 3d": 4, "the rest": 6}, "states_at_the_fermi_level_per_eV_per_atom_of_its_element": {"V 3d": 0.81, "Cr 3d": 1.53, "Ni 3d": 1.2}}, "ground_state": {"method": "r²SCAN", "program": "our DFT code", "energy_above_hull_meV_per_atom": 29, "magnetic_order": "ferrimagnetic", "kind_of_order_is_decided_in_this_method": false}, "notes_on_the_results": {"notes": ["Within 1.5 eV of the Fermi level the density of states, per eV and atom and averaged over about 0.1 eV, is highest (2.51) at −1.00 eV. Within 1.5 eV of the Fermi level it is lowest (0.51) at +1.40 eV.", "The remaining notes are on the crystal's structure and ground state.", "The magnetic order is undecided, since the lowest states are too close to rank with confidence."]}, "run_times": {"this_property": ["Our DFT code, r²SCAN single point with density of states (16 atoms, 245 k-points, 1,690-point k-mesh for the density of states, spin-polarised): 1.7 min on 16 vCPUs (Intel Xeon)."]}}